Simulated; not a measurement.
{"formula": "Gd2SiO5", "space_group": "P2_1/c", "property": "dielectric response", "method": {"name": "PBEsol perturbation theory, at 0 K, in its magnetic order", "program": "dft", "known_error": "In our tests of PBEsol on magnetic insulators, nearly all with a U, the electronic permittivity was typically 17% above the measured one (17 crystals, whose mean errors ran from 5 to 40%), and the static one typically 15% off, mostly too high, and at worst by about 43% (19, many measured at room temperature)."}, "notes": ["The indices and the reflectance, at normal incidence, hold well below the gap and above the vibrations, and the polarisability is by Clausius and Mossotti's relation. A single permittivity is a mean over directions, and the single index and the reflectance follow from the mean electronic permittivity. The principal indices are listed lowest first, and the birefringence is their spread.", "Tensors have x along a and y in the plane of a and b, and a Born tensor is that of the atom at its site's listed position, with a row for each direction of the field. An element's sites are numbered in the structure's order.", "The listed frequencies are harmonic, at Γ and transverse, with each degenerate set given once. Stability away from Γ wasn't calculated.", "The remaining notes are on the crystal's structure and ground state.", "The gap in r²SCAN is typically 20 to 30% too narrow, by our tests.", "r²SCAN can choose the wrong magnetic order, or give one to a crystal that really has none."], "caution": "The crystal's structure or ground state is in some doubt; see the notes after the results.", "values": {"static_permittivity": 15.9, "electronic_permittivity": 4.1, "ionic_permittivity": 11.8, "refractive_index": 2.03, "principal_refractive_indices": [2.003, 2.019, 2.054], "birefringence": 0.052, "reflectance_below_the_gap": 0.115, "electronic_polarisability_Å3_per_formula_unit": 12.4, "static_permittivity_tensor": [[13.9, 0, 1.0], [0, 17.3, 0], [1.0, 0, 16.5]], "electronic_permittivity_tensor": [[4.03, 0, 0.06], [0, 4.07, 0], [0.06, 0, 4.2]], "born_charges_e": [{"site": "Gd1", "mean": 3.85, "tensor": [[3.4, 0, 0.04], [0.21, 3.95, 0.32], [-0.04, 0.38, 4.21]]}, {"site": "Gd2", "mean": 4.03, "tensor": [[4.23, -0.16, -0.21], [-0.1, 3.66, 0.05], [-0.13, 0.05, 4.19]]}, {"site": "Si", "mean": 3.24, "tensor": [[3.27, 0.28, 0.4], [0.08, 3.4, 0.09], [0.42, 0.12, 3.04]]}, {"site": "O1", "mean": -2.15, "tensor": [[-2.48, 0.36, -0.19], [0.44, -1.98, 0.09], [-0.13, 0.03, -2.0]]}, {"site": "O2", "mean": -2.55, "tensor": [[-2.5, -0.34, -0.18], [-0.32, -2.48, 0.01], [-0.15, 0.05, -2.65]]}, {"site": "O3", "mean": -2.18, "tensor": [[-2.14, -0.18, 0.2], [-0.22, -1.95, 0.36], [0.18, 0.45, -2.47]]}, {"site": "O4", "mean": -2.17, "tensor": [[-1.55, 0.2, -0.06], [0.11, -2.23, -0.23], [-0.12, -0.28, -2.73]]}, {"site": "O5", "mean": -2.07, "tensor": [[-2.24, 0.5, 0], [0.57, -2.38, -0.11], [-0.03, -0.12, -1.59]]}], "infrared_active_frequencies_cm-1": [84, 90, 91, 105, 109, 114, 135, 156, 168, 173, 176, 180, 199, 221, 222, 245, 245, 252, 272, 276, 284, 329, 337, 337, 354, 387, 391, 424, 428, 442, 458, 461, 469, 501, 511, 539, 543, 827, 832, 844, 851, 912, 913, 976, 1005], "permittivity_that_each_adds": [0.41, 0.05, 0.21, 0.39, 0.04, 1.03, 0.48, 0.29, 0.41, 0.03, 0.73, 0.54, 1.23, 1.55, 0.9, 0.05, 0.66, 0.07, 0.0, 0.2, 0.0, 0.03, 0.66, 0.27, 0.29, 0.02, 0.25, 0.0, 0.08, 0.09, 0.0, 0.09, 0.0, 0.06, 0.1, 0.01, 0.0, 0.03, 0.17, 0.05, 0.0, 0.14, 0.06, 0.09, 0.03], "other_optical_frequencies_cm-1": [60, 62, 88, 95, 98, 105, 109, 128, 133, 140, 140, 167, 172, 181, 204, 210, 215, 223, 232, 250, 270, 270, 289, 303, 325, 349, 361, 364, 372, 377, 400, 425, 434, 461, 473, 501, 517, 518, 531, 553, 829, 838, 843, 859, 908, 928, 996, 1006], "highest_polar_longitudinal_frequency_cm-1": 1025}, "measured": ["Measured: refractive index 1.85 (298 K, Ce-activated).", "Measured: refractive index 1.85."], "structure": {"cell": {"a": 9.137, "b": 7.047, "c": 6.748, "beta": 107.44}, "sites": [["Gd", "4e", 0.0257, 0.1246, 0.2338], ["Gd", "4e", 0.3858, 0.1464, 0.0831], ["Si", "4e", 0.2979, 0.5867, 0.039], ["O", "4e", 0.1152, 0.637, 0.9925], ["O", "4e", 0.1165, 0.1203, 0.9479], ["O", "4e", 0.2949, 0.0695, 0.356], ["O", "4e", 0.3666, 0.0427, 0.7452], ["O", "4e", 0.404, 0.7313, 0.5494]], "relaxed_in": "r²SCAN", "starting_structure": "a calculated one from the Materials Project"}, "ground_state": {"method": "r²SCAN", "program": "dft", "energy_above_hull_meV_per_atom": 0, "magnetic_order": "antiferromagnetic", "kind_of_order_is_decided_in_this_method": false}, "notes_on_the_results": {"notes": ["Perturbation theory here doesn't take r²SCAN with spin, so the crystal was relaxed again in PBEsol. These results are for that crystal, and the structure that is given is the one from which it began. The new cell is 1.5% smaller, and its gap on the k-mesh is 3.39 eV.", "Of the 11.8 that the ions add to the mean permittivity, 1.55 comes from the vibration at 221 cm⁻¹ (kinetic energy 58% O, 31% Gd and 12% Si), 1.23 from that at 199 cm⁻¹ (50% O and 44% Gd) and 1.03 from that at 114 cm⁻¹ (72% Gd and 24% O). The lowest vibration that adds 0.1 or more is at 84 cm⁻¹ (74% Gd and 24% O), and adds 0.41. The polar vibrations' mean frequency, weighted by what each adds and taken over inverse squares, is 169 cm⁻¹.", "The lowest optical vibration's kinetic energy is 69% Gd and 27% O, and the highest one's 60% O and 39% Si.", "The structure's symmetry forbids piezoelectricity.", "The remaining notes are on the crystal's structure and ground state.", "The magnetic order is undecided, since the lowest states are too close to rank with confidence.", "The gap depends on the order: in r²SCAN and on the same k-points, another state, with a net moment of 3.5 μB per formula unit, has a gap that is 0.08 eV narrower."]}, "run_times": {"this_property": ["PBEsol single point (32 atoms, 24 k-points, spin-polarised): 97 s on 4 vCPUs (AMD EPYC).", "PBEsol single point (32 atoms, 96 k-points, spin-polarised): 55 s on 16 vCPUs (AMD EPYC).", "PBEsol relaxation (32 atoms, 24 k-points, spin-polarised, 9 steps): 3.3 min on 16 vCPUs (Intel Xeon).", "PBEsol single point with band energies, 2 runs (32 atoms, 96 k-points, spin-polarised): 2.0 min (bands at 31 k-points) and 5.6 min (bands at 85 k-points) on 16 vCPUs.", "PBEsol DFPT Γ-point phonons, permittivity and Born charges with their ground state (32 atoms, 24 k-points, 96-point k-mesh for the field's response in a reduced basis, spin-polarised): 92 min on 16 vCPUs (Intel Xeon).", "Together these used 28 vCPU-hours."]}}